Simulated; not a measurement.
{"formula": "Y3Pt2Si4", "space_group": "C2/m", "property": "electric field gradients and quadrupole couplings", "method": {"name": "r²SCAN", "program": "dft", "known_error": "These runs use's own PAW data, which differ from the ground state's."}, "notes": ["The gradients are for atoms at rest. Vzz is the tensor's principal value of largest size. A site's number counts its element's sites in the structure's order.", "Spin–orbit coupling is left out, which can move the gradients at and beside Pt. In our tests it moved some heavy elements' by next to nothing, and Bi's in Bi₂Se₃ by over half.", "We haven't compared a gradient at Pt with measurement, so the known error doesn't cover it."], "caution": "Some of these results are doubtful; see the notes after them.", "values": {"sites": {"Y1": {"Vzz_1e21_V_per_m2": 4.32, "asymmetry": 0.68}, "Y2": {"Vzz_1e21_V_per_m2": -2.96, "asymmetry": 0.01}, "Pt": {"Vzz_1e21_V_per_m2": 28.9, "asymmetry": 0.05, "Vzz_axis": "at 89° to its shortest bond (to Si)"}, "Si1": {"Vzz_1e21_V_per_m2": -2.25, "asymmetry": 0.42}, "Si2": {"Vzz_1e21_V_per_m2": 3.3, "asymmetry": 0.61}}}, "structure": {"cell": {"a": 10.804, "b": 4.108, "c": 8.152, "beta": 101.24}, "sites": [["Y", "2a", 0, 0, 0], ["Y", "4i", 0.3343, 0, 0.3344], ["Pt", "4i", 0.3912, 0, 0.7219], ["Si", "4i", 0.0534, 0, 0.3873], ["Si", "4i", 0.2759, 0, 0.9379]], "relaxed_in": "r²SCAN", "starting_structure": "a calculated one from the Alexandria database"}, "ground_state": {"method": "r²SCAN", "program": "dft", "energy_above_hull_meV_per_atom": 9, "magnetic_order": "none"}, "notes_on_the_results": {"notes": ["By Löwdin's projections in the DFT code, Pt's d orbitals hold 8.99 electrons, and dxy + dx²−y² − (dxz + dyz)/2 − dz² is −0.14, with z along the axis of Vzz. These counts move charge from anions to cations, so they compare only between sites with like neighbours, and to about 0.03 electron. A positive imbalance makes Vzz more positive, but uneven p orbitals, which aren't counted, often outweigh it.", "The gradient at Pt is what is left of large parts that cancel.", "At Y1, Y2, Si1 and Si2, a coarser mesh of k-points may change the gradient by up to a quarter, or by 0.04 × 10²¹ V/m² where it is small.", "The remaining notes are on the crystal's structure and ground state.", "The crystal's relaxation moved far from the starting structure."]}, "run_times": {"this_property": ["r²SCAN single point with electric field gradients (9 atoms, 2,400 k-points): 65 s on 16 vCPUs (Intel Xeon).", "r²SCAN single point with electric field gradients on a coarser k-mesh as a check (9 atoms, 1,176 k-points): 60 s on 4 vCPUs (Intel Xeon).", "r²SCAN single point (9 atoms, 576 k-points): 14 s on 16 vCPUs (Intel Xeon).", "Together these used 25 vCPU-minutes."]}}